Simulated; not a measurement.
{"formula": "CaLaMgAg", "space_group": "P4mm", "property": "orbital make-up of the electronic states", "method": {"name": "r²SCAN, with Löwdin's projections of the states", "program": "our DFT code", "known_error": "In our tests on 61 crystals, our DFT code and VASP agreed within 0.05 eV on a centre and 1 point on a share nine times in ten, but another choice of orbitals often changes a share by 10 to 60% of itself, and typically moves a centre by 0.1 eV, or by 0.3 for an early metal's d and 0.7 for a metal's p."}, "notes": ["Our DFT code projects the states on free atoms' orbitals, made orthogonal by Löwdin's method, and our own script averages over energy, so counts and shares are approximate.", "A shell's centre is the mean energy of the middle 80% of its filled states, over all its element's atoms, and its marks are the means around their 10% and 90% points. Its count includes its share of the bonds, so a formally empty shell has one too.", "Energies are from the Fermi level, and states are counted down to −12 eV, or −17 for La 5d. A shell may have gaps between its marks, so its centre is a mean and needn't be a level. Weight in a distant band can pull a mark far out, and the centre too.", "Densities of states are of both spins, and are converged to about 5%, except beside narrow peaks and in dips. Those at the Fermi level are averaged over about 0.1 eV, so beside a steep edge they take in its tail.", "The rest of the states lies in shells that aren't named, such as most elements' outer s, or in no orbital, as between the atoms. Most metals' empty p shells aren't projected on, so their neighbours' counts and shares take in part of that weight.", "The empty d shell of Ca is projected on for the shares, and not for the counts.", "The d shells of Ca and La are wide enough to take in part of the neighbours' states, so their weight in the filled states and at the Fermi level can be too high.", "The f shell of La is empty in the free atom, so its count is mixed in from other states, and its weight in the filled states and at the Fermi level depends much on the projection."], "caution": "The crystal's structure or ground state is in some doubt; see the notes after the results.", "structure": {"cell": {"a": 3.822, "c": 7.874}, "sites": [["Ca", "1a", 0, 0, 0], ["La", "1a", 0, 0, 0.463], ["Mg", "1b", 0.5, 0.5, 0.7342], ["Ag", "1b", 0.5, 0.5, 0.224]], "relaxed_in": "r²SCAN", "starting_structure": "a calculated one from the Alexandria database"}, "values": {"filled_shells": {"La 5d": {"electrons_per_atom": 2.7, "centre_eV": -1.22, "lower_mark_eV": -3.6, "upper_mark_eV": -0.2}, "La 4f": {"electrons_per_atom": 0.1, "centre_eV": -0.97, "lower_mark_eV": -4.3, "upper_mark_eV": -0.1}, "Ag 4d": {"electrons_per_atom": 9.8, "centre_eV": -4.95, "lower_mark_eV": -5.1, "upper_mark_eV": -4.7}}, "states_at_the_fermi_level_per_eV_per_atom": 0.72, "mean_states_per_eV_per_atom_in_ranges_from_the_fermi_level": {"−1.5 to 0 eV": 0.63, "−0.3 to 0 eV": 0.8, "0 to 0.3 eV": 0.62, "0 to 1.5 eV": 0.81}, "shares_at_the_fermi_level_percent": {"La 5d": 46, "Ca 3d": 20, "La 4f": 4, "Ag 4d": 1, "the rest": 29}, "states_at_the_fermi_level_per_eV_per_atom_of_its_element": {"Ca 3d": 0.59, "La 5d": 1.31, "La 4f": 0.11, "Ag 4d": 0.039}}, "ground_state": {"method": "r²SCAN", "program": "our DFT code", "energy_above_hull_meV_per_atom": 38, "magnetic_order": "ferromagnetic", "kind_of_order_is_decided_in_this_method": false}, "notes_on_the_results": {"notes": ["Within 1.5 eV of the Fermi level the density of states, per eV and atom and averaged over about 0.1 eV, is highest (1.36) at the upper end of that range. Within 1.5 eV of the Fermi level it is lowest (0.22) at the lower end of that range.", "The remaining notes are on the crystal's structure and ground state.", "The magnetic order is undecided, since a rougher run with opposed spins, which are slight within the atomic spheres, ended near or below parallel spins and wasn't followed up. DFT often gives a metal weak moments that the real one lacks, so this one's may not be real."]}, "run_times": {"this_property": ["Our DFT code, r²SCAN single point with density of states, 2 runs (4 atoms, 405 k-points, 2,601-point k-mesh for the density of states, spin-polarised): 26 to 33 s each on 16 vCPUs (AMD EPYC).", "Of these, the runs added for the analysis of the shells (methods run: r²SCAN) used 8.8 vCPU-minutes.", "Of these, the runs added for the analysis of the Fermi level (methods run: r²SCAN) used 6.9 vCPU-minutes.", "A calculation may also rest on runs that weren't added for it."]}}